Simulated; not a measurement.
{"reaction": "[Y(H₂O)₈]³⁺ + C₆H₅O₇³⁻ ⇌ [Y(C₆H₅O₇)(H₂O)₅] + 3 H₂O", "what": "Binding of C₆H₅O₇³⁻, to give Y(III) with 1 × citrate, at a net charge of 0", "ligand": {"name": "citrate", "as_a_neutral_molecule": "C₆H₈O₇", "SMILES_without_its_movable_protons,_and_with_its_donors_numbered": "[O-:1]C(CC([O-:4])=[O:5])(CC([O-:6])=[O:7])C([O-:2])=[O:3]"}, "about": "An equilibrium in water at 25 °C and infinite dilution, of the sort that decides what wet etches, cleans and polishes dissolve and keep in solution. A complex here has one central atom, and is given in its lowest form found, with whatever number of bound waters that has. Ions and ligands are crossed to fill series, so many of these species would really precipitate, polymerise or react further, or form too slowly to be seen, and none of that is considered.", "series": ["Binding of C₆H₅O₇³⁻, to give M(III) with 1 × citrate, at a net charge of 0", "Binding of L, with a charge of −3, to give Y(III) with 1 × L, at a net charge of 0", "Binding of C₆H₅O₇³⁻, to give Y(III) with n × citrate, at a net charge of +3 − 3n"], "method": {"solvent": "There are two models of the water, both inside a continuum. The fuller one gives each solute 12 explicit outer waters, beyond any that are bound to its centre. The other has no outer waters. The continuum has no hydrogen bonds, and hydrates small or highly charged ions too weakly, so without outer waters a reaction that neutralises charge is often too favourable by many powers of ten.", "structures": "The learned potential OrbMol-v2, with a cheap continuum and corrections from DFT, searched the number of bound waters, the donors, the protons' places, the shape and the conformation. The lowest forms were then relaxed in B3LYP-D4 by PySCF, in C-PCM water with SMD's radii, with def2-SVP on H to F, def2-TZVP on heavier atoms (less the main groups' f functions), and diffuse functions on N, chalcogens and halogens. They were ranked by their free energy in ωB97M-V, the main method, less 8 kJ/mol for each bound water, which is our estimate of its gain from outer waters. The lowest was given outer waters, as were any close second and any likely form with one or two more bound waters, which may last only among outer ones. The lowest of those was then taken, by that method and the potential's vibrations, or by DFT's own where those were in doubt. It's used in every method. The model with no outer waters uses the form from which that cluster was begun, which needn't be its own lowest. Except under its clusters, a species is described below as it is with no outer waters.", "outer_waters": "The learned potential searched about 250 arrangements of the outer waters on that form, and B3LYP-D4 relaxed the whole of the likeliest cluster in which the solute keeps its protons and ligands. Its vibrations are from one-sided differences of DFT's forces, less the potential's estimate of their anharmonic error. A solute X has the chemical potential of X(H₂O)₁₂, less that of (H₂O)₁₂ at a twelfth of the liquid's concentration. One minimum so stands for the liquid's many arrangements. Bound waters may come off as it relaxes, which leaves more than 12 outer ones, and those further ones are subtracted at water's own chemical potential. The solute's conformation isn't searched again among the waters, so it may keep an inner hydrogen bond that they would really open. A free ligand, or an ion with only water's ligands, usually has the mean of two or three independent searches. Any CCSD(T) value with outer waters is ωB97M-V's, plus what CCSD(T) changes in the reaction without them, in which each proton is for this counted as H₃O⁺ less H₂O. There is none if a species has another form among the waters.", "free_energies": "All methods share the terms for nuclear motion: a rigid rotor with B3LYP-D4's unscaled harmonic vibrations, from differences of its forces, with Grimme's free-rotor entropy for modes under about 100 cm⁻¹. Small imaginary wavenumbers, which waters' nearly free turns often give, count as real. The terms include the spin's multiplicity and the symmetry number, which for a complex and its clusters is that of its donors on the nearest ideal polyhedron, halved if it's chiral and its ligand isn't. A linear complex has the whole molecule's, if that is larger. Other forms, conformers and orbital degeneracy aren't counted. Solutes are at 1 mol/L, and water is the pure liquid.", "energies": "Final energies are single points by PySCF, in the def2-TZVPD basis with density fitting, in SMD's continuum of water at 25 °C, with SMD18's radii for Br and I and at least 2 Å for each metal. Elements past Kr have def2's scalar-relativistic core potentials, and there is no other relativity, no spin–orbit coupling and no counterpoise correction. The second continuum is C-PCM, with 1.2 times the van der Waals radii (1.32 Å for H, and at least 2.4 Å for metals) and no surface tensions. The values in a vacuum are on the same structures. There most ions with two or more negative charges don't bind their last electrons, which only the basis holds in.", "water": "With outer waters, a water molecule's chemical potential is the step from (H₂O)₁₂ to (H₂O)₁₃, by the means of about 16 searches of each. Without them, it's that of one molecule in the continuum, at 55.34 mol/L.", "properties": "Charges, spins and Wiberg's bond orders are of ωB97M-V's orbitals in SMD, in intrinsic atomic orbitals that are built on the free atoms' Hartree–Fock orbitals. The frontier levels are that calculation's too, where the lowest empty one is often a diffuse state, and the dipole is about the centre of mass.", "tests": "Of 464 species that were searched again with twice the starts, 13 came out over 14 kJ/mol lower with outer waters, which is 2.5 powers of ten in a constant, and 13 as much higher. The largest fall was 25 kJ/mol. Of 925 searches of outer waters on ions that had several, 1 ended over 25 kJ/mol above their middle one, or the lower of two. Such a stray is left out, but wouldn't be noticed in a complex with a ligand, which nearly always has only one. In 189 reactions with no outer waters, ωB97M-V/def2-QZVPPD was 2.9 kJ/mol from the main method on average (4.2% of their free energies' mean size). In 189 reactions with no outer waters, ωB97M-V by Psi4 was 0.9 kJ/mol from the main method on average (1.3% of their free energies' mean size).", "runs": "The runs below include those on rival forms, whose warnings needn't apply to the forms that are used."}, "results": [{"model": "with 12 outer waters", "equation": "[Y(H₂O)₈]³⁺ + C₆H₅O₇³⁻ ⇌ [Y(C₆H₅O₇)(H₂O)₅] + 3 H₂O", "known_error": "Against 553 binding constants that were measured, or follow from measured constants, ωB97M-V's values with 12 outer waters were 2.5 powers of ten off on average (50% of their mean size), with a mean error of +1.8. The other methods' average misses were: PBE0-D3(BJ) 3.3, r²SCAN-D4 2.9, CCSD(T) 2.5 (on 131). Between like-charged cases that differ only in the ion or the ligand, the 2741 changes were off by 67% of their measured mean size, and 92% of the 1754 of a power of ten or more had the right sign. Within one oxidation state, the 2708 changes were off by 67% of their measured mean size, and 92% of the 1736 of a power of ten or more had the right sign. The check of ωB97M-V, whose marks were 2 powers of ten, 50% and 85%, was missed. For the 80 with a ligand that we class, like this one, as binding by three or more donors, the mean error was +6.2, with a standard deviation of 4.0. For the 7 with this case's charges, the mean error was +5.8, with a standard deviation of 2.9. For the 5 with this ion, the mean error was +0.7, with a standard deviation of 1.1. For the 14 with this ligand, the mean error was +4.2, with a standard deviation of 1.5.", "scatter": "Independent searches of one solute's outer waters scatter by about 6 kJ/mol, which here is a standard deviation of about 1.4 in the value.", "log₁₀ K of binding": {"ωB97M-V": 12.5, "PBE0-D3(BJ)": 16.0, "r²SCAN-D4": 14.8}, "agreement": "The 3 methods agree in sign, and span 3.5, or 28% of ωB97M-V's value. They share the structures and the model of the water, whose errors aren't in that spread."}, {"model": "with no outer waters", "equation": "[Y(H₂O)₈]³⁺ + C₆H₅O₇³⁻ ⇌ [Y(C₆H₅O₇)(H₂O)₅] + 3 H₂O", "known_error": "Against 553 binding constants that were measured, or follow from measured constants, ωB97M-V's values with no outer waters were 9.3 powers of ten off on average (185% of their mean size), with a mean error of +9.3. The other methods' average misses were: PBE0-D3(BJ) 10.0, r²SCAN-D4 10.1, LC-ωPBE-D3(BJ) 10.4, CCSD(T) 9.1 (on 188). Between like-charged cases that differ only in the ion or the ligand, the 2741 changes were off by 121% of their measured mean size, and 93% of the 1754 of a power of ten or more had the right sign. Within one oxidation state, the 2708 changes were off by 120% of their measured mean size, and 93% of the 1736 of a power of ten or more had the right sign. The check of ωB97M-V, whose marks were 2 powers of ten, 50% and 85%, was missed. For the 80 with a ligand that we class, like this one, as binding by three or more donors, the mean error was +16.8, with a standard deviation of 9.9. For the 7 with this case's charges, the mean error was +27.5, with a standard deviation of 6.1. For the 5 with this ion, the mean error was +8.9, with a standard deviation of 4.3. For the 14 with this ligand, the mean error was +14.1, with a standard deviation of 5.5.", "log₁₀ K of binding": {"ωB97M-V": 22.9, "PBE0-D3(BJ)": 23.9, "r²SCAN-D4": 23.2, "LC-ωPBE-D3(BJ)": 24.0}, "agreement": "The 4 methods agree in sign, and span 1.1, or 5% of ωB97M-V's value. They share the structures and the model of the water, whose errors aren't in that spread.", "in_another_continuum": {"ωB97M-V in C-PCM": 36.9}}], "free_energy's_parts_kJ_per_mol": {"ωB97M-V energy in a vacuum": -3039.1, "ωB97M-V SMD solvation": 2931.4, "B3LYP-D4 nuclear motion, with spin and symmetry": -23.1, "total with no outer waters": -130.8, "ωB97M-V change to the model with outer waters": 59.6, "total with 12 outer waters": -71.2}, "species": [{"species": "[Y(H₂O)₈]³⁺", "spin": "singlet", "coordination_number": 8, "shape": "square antiprismatic", "bonds_to_the_centre": [{"donor": "H₂O", "B3LYP-D4_lengths_Å": [2.389, 2.391, 2.397, 2.399, 2.399, 2.401, 2.405, 2.406], "ωB97M-V_bond_orders": [0.32, 0.32, 0.32, 0.32, 0.32, 0.32, 0.31, 0.31]}], "ωB97M-V_charges_e": {"Y": 1.52, "H₂O, on average": 0.18}, "most_positive_proton": {"on": "O", "ωB97M-V_charge_e": 0.436, "B3LYP-D4_bond_length_Å": 0.971}, "ωB97M-V_levels_eV": {"highest filled": -12.444, "lowest empty": 0.208}, "ωB97M-V_dipole_D": 4.04, "ωB97M-V_SMD_solvation_energy_kJ_per_mol": -1834.4, "B3LYP-D4_zero_point_energy_kJ_per_mol": 503.0, "symmetry_number": 8, "searched": {"relaxations by the learned potential": 264, "constitutions ranked by DFT": 12, "forms that DFT began to relax": 6}, "other_forms": [{"form": "[Y(H₂O)₉]³⁺", "spin": "singlet", "shape": "tricapped trigonal prismatic", "donors": {"H₂O": 9}, "free_energy_above_it_with_no_outer_waters_kJ_per_mol": {"ωB97M-V": 13.3, "PBE0-D3(BJ)": 19.5, "r²SCAN-D4": 11.7, "LC-ωPBE-D3(BJ)": 20.9}}], "forms_compared_with_outer_waters": {"about": "Each is from its own search, and as DFT left it. Their free energies are by ωB97M-V and the learned potential's vibrations, and are unsure by about 10 kJ/mol. ", "forms": [{"form": "[Y(H₂O)₈]³⁺", "spin": "singlet", "shape": "square antiprismatic", "donors": {"H₂O": 8}, "free_energy_kJ_per_mol": 0}, {"form": "[Y(H₂O)₉]³⁺", "spin": "singlet", "shape": "tricapped trigonal prismatic", "donors": {"H₂O": 9}, "free_energy_kJ_per_mol": 8}]}, "its_clusters_with_outer_waters": [{"hydrogen_bonds_given_to_the_outer_waters": 13, "hydrogen_bonds_taken_from_them": 3, "ωB97M-V_charge_on_them_e": 0.74, "B3LYP-D4_bonds_to_the_centre_Å": {"H₂O": [2.378, 2.38, 2.394, 2.396, 2.405, 2.412, 2.413, 2.464]}, "ωB97M-V_chemical_potential_less_that_with_no_outer_waters_kJ_per_mol": -17.4}, {"hydrogen_bonds_given_to_the_outer_waters": 15, "hydrogen_bonds_taken_from_them": 4, "ωB97M-V_charge_on_them_e": 0.79, "B3LYP-D4_bonds_to_the_centre_Å": {"H₂O": [2.383, 2.395, 2.408, 2.412, 2.413, 2.431, 2.438, 2.44]}, "ωB97M-V_chemical_potential_less_that_with_no_outer_waters_kJ_per_mol": -18.0}]}, {"species": "C₆H₅O₇³⁻", "spin": "singlet", "the_ligands'_movable_protons_are_on": {"alcohol O": 1}, "most_positive_proton": {"on": "O", "ωB97M-V_charge_e": 0.385, "B3LYP-D4_bond_length_Å": 0.98}, "ωB97M-V_most_negative_donor's_charge_e": -0.79, "ωB97M-V_levels_eV": {"highest filled": -9.117, "lowest empty": 1.081}, "ωB97M-V_dipole_D": 4.81, "ωB97M-V_SMD_solvation_energy_kJ_per_mol": -1658.4, "B3LYP-D4_zero_point_energy_kJ_per_mol": 300.8, "symmetry_number": 1, "searched": {"relaxations by the learned potential": 264, "constitutions ranked by DFT": 3, "forms that DFT began to relax": 4}, "its_clusters_with_outer_waters": [{"hydrogen_bonds_given_to_the_outer_waters": 0, "hydrogen_bonds_taken_from_them": 10, "ωB97M-V_charge_on_them_e": -0.82, "ωB97M-V_chemical_potential_less_that_with_no_outer_waters_kJ_per_mol": -39.9}, {"hydrogen_bonds_given_to_the_outer_waters": 0, "hydrogen_bonds_taken_from_them": 12, "ωB97M-V_charge_on_them_e": -0.9, "ωB97M-V_chemical_potential_less_that_with_no_outer_waters_kJ_per_mol": -43.4}, {"hydrogen_bonds_given_to_the_outer_waters": 0, "hydrogen_bonds_taken_from_them": 12, "ωB97M-V_charge_on_them_e": -0.86, "ωB97M-V_chemical_potential_less_that_with_no_outer_waters_kJ_per_mol": -43.7}]}, {"species": "[Y(C₆H₅O₇)(H₂O)₅]", "spin": "singlet", "coordination_number": 8, "shape": "dodecahedral", "bonds_to_the_centre": [{"donor": "carboxyl O (like atom 4) of C₆H₅O₇", "B3LYP-D4_lengths_Å": [2.294], "ωB97M-V_bond_orders": [0.43]}, {"donor": "carboxyl O (like atom 2) of C₆H₅O₇", "B3LYP-D4_lengths_Å": [2.299], "ωB97M-V_bond_orders": [0.4]}, {"donor": "alcohol OH of C₆H₅O₇", "B3LYP-D4_lengths_Å": [2.382], "ωB97M-V_bond_orders": [0.3]}, {"donor": "H₂O", "B3LYP-D4_lengths_Å": [2.402, 2.404, 2.434, 2.435, 2.458], "ωB97M-V_bond_orders": [0.31, 0.31, 0.3, 0.29, 0.28]}], "ωB97M-V_charges_e": {"Y": 1.42, "C₆H₅O₇": -2.23, "H₂O, on average": 0.16}, "the_ligands'_movable_protons_are_on": {"alcohol O, bound to the centre": 1}, "most_positive_proton": {"on": "O", "ωB97M-V_charge_e": 0.434, "B3LYP-D4_bond_length_Å": 0.97}, "ωB97M-V_levels_eV": {"highest filled": -9.682, "lowest empty": 0.474}, "ωB97M-V_dipole_D": 36.19, "ωB97M-V_SMD_solvation_energy_kJ_per_mol": -469.1, "B3LYP-D4_zero_point_energy_kJ_per_mol": 624.6, "symmetry_number": 0.5, "searched": {"relaxations by the learned potential": 308, "constitutions ranked by DFT": 32, "forms that DFT began to relax": 9}, "other_forms": [{"form": "[Y(C₆H₅O₇)(H₂O)₆]", "spin": "singlet", "shape": "capped square antiprismatic", "donors": {"alcohol OH of C₆H₅O₇": 1, "carboxyl O (like atom 4) of C₆H₅O₇": 1, "carboxyl O (like atom 2) of C₆H₅O₇": 1, "H₂O": 6}, "the_ligands'_movable_protons_are_on": {"alcohol O, bound to the centre": 1}, "free_energy_above_it_with_no_outer_waters_kJ_per_mol": {"ωB97M-V": 15.0, "PBE0-D3(BJ)": 20.3, "r²SCAN-D4": 13.3, "LC-ωPBE-D3(BJ)": 22.1}}, {"form": "[Y(C₆H₅O₇)(H₂O)₄]", "spin": "singlet", "shape": "capped trigonal prismatic", "donors": {"alcohol OH of C₆H₅O₇": 1, "carboxyl O (like atom 4) of C₆H₅O₇": 1, "carboxyl O (like atom 2) of C₆H₅O₇": 1, "H₂O": 4}, "the_ligands'_movable_protons_are_on": {"alcohol O, bound to the centre": 1}, "free_energy_above_it_with_no_outer_waters_kJ_per_mol": {"ωB97M-V": 14.7, "PBE0-D3(BJ)": 8.3, "r²SCAN-D4": 14.9, "LC-ωPBE-D3(BJ)": 8.0}}], "B3LYP-D4_harmonic_wavenumbers_cm⁻¹": "34i 22 39 49 56 63 69 82 94 95 98 114 118 132 141 146 157 162 168 176 193 207 224 232 239 244 249 253 264 275 278 291 298 313 322 329 344 392 414 438 450 459 467 472 516 538 551 576 617 663 684 718 752 832 850 896 914 950 954 998 1072 1102 1169 1193 1272 1306 1318 1376 1385 1400 1414 1420 1497 1554 1560 1564 1583 1596 1597 1619 1636 2978 3055 3058 3124 3155 3576 3749 3756 3757 3758 3806 3829 3834 3838 3838", "B3LYP-D4_atoms_Å": "Y 0.000 0.000 0.000; O 0.800 1.336 1.803; C 1.203 2.655 1.399; C 1.017 3.602 2.597; C -0.411 3.586 3.166; O -0.905 4.645 3.603; O -1.008 2.450 3.186; C 2.667 2.578 0.957; C 3.000 1.574 -0.153; O 2.120 0.715 -0.511; O 4.142 1.627 -0.651; C 0.322 3.132 0.205; O -0.377 2.236 -0.379; O 0.362 4.328 -0.126; H 1.300 4.624 2.322; H 1.692 3.271 3.404; H 3.278 2.298 1.831; H 3.014 3.571 0.636; O -1.996 0.485 1.306; O 0.854 -1.449 1.715; O -1.499 -1.948 -0.037; O -1.119 0.229 -2.115; O 1.074 -1.714 -1.354; H 0.053 1.508 2.458; H -2.405 -0.228 1.822; H -1.890 1.236 1.927; H 1.063 -1.061 2.580; H 0.415 -2.295 1.895; H -2.437 -1.773 -0.216; H -1.266 -2.701 -0.603; H -1.594 1.060 -2.274; H -1.685 -0.479 -2.459; H 0.587 -2.114 -2.092; H 1.898 -1.370 -1.736", "forms_compared_with_outer_waters": {"about": "Each is from its own search, and as DFT left it. Their free energies are by ωB97M-V and the learned potential's vibrations, and are unsure by about 10 kJ/mol. ", "forms": [{"form": "[Y(C₆H₅O₇)(H₂O)₅]", "spin": "singlet", "shape": "dodecahedral", "donors": {"alcohol OH of C₆H₅O₇": 1, "carboxyl O (like atom 4) of C₆H₅O₇": 1, "carboxyl O (like atom 2) of C₆H₅O₇": 1, "H₂O": 5}, "the_ligands'_movable_protons_are_on": {"alcohol O, bound to the centre": 1}, "free_energy_kJ_per_mol": 0}, {"form": "[Y(C₆H₅O₇)(H₂O)₆]", "spin": "singlet", "shape": "capped square antiprismatic", "donors": {"alcohol OH of C₆H₅O₇": 1, "carboxyl O (like atom 4) of C₆H₅O₇": 1, "carboxyl O (like atom 2) of C₆H₅O₇": 1, "H₂O": 6}, "the_ligands'_movable_protons_are_on": {"alcohol O, bound to the centre": 1}, "free_energy_kJ_per_mol": 9}]}, "its_clusters_with_outer_waters": [{"hydrogen_bonds_given_to_the_outer_waters": 9, "hydrogen_bonds_taken_from_them": 7, "ωB97M-V_charge_on_them_e": 0.2, "B3LYP-D4_bonds_to_the_centre_Å": {"carboxyl O (like atom 4) of C₆H₅O₇": [2.294], "carboxyl O (like atom 2) of C₆H₅O₇": [2.329], "alcohol OH of C₆H₅O₇": [2.532], "H₂O": [2.379, 2.38, 2.416, 2.423, 2.452]}, "ωB97M-V_chemical_potential_less_that_with_no_outer_waters_kJ_per_mol": -27.5}], "the_first_cluster's_B3LYP-D4_atoms_Å": "Y 0.000 0.000 0.000; O 1.041 1.492 1.761; C 1.093 2.860 1.317; C 0.949 3.778 2.548; C -0.353 3.498 3.307; O -1.124 4.442 3.586; O -0.576 2.271 3.602; C 2.433 3.051 0.600; C 2.701 1.972 -0.448; O 1.712 1.273 -0.844; O 3.860 1.815 -0.893; C -0.097 3.139 0.352; O -0.878 2.154 0.104; O -0.243 4.286 -0.092; H 0.993 4.829 2.240; H 1.794 3.575 3.225; H 3.253 3.047 1.332; H 2.455 4.030 0.096; O -1.407 -0.185 2.000; O 1.635 -1.345 1.165; O -0.797 -2.286 0.107; O -1.958 -0.006 -1.354; O 0.743 -0.878 -2.083; H 0.467 1.511 2.579; H -2.375 -0.337 1.843; H -1.370 0.629 2.534; H 2.359 -0.830 1.605; H 1.163 -1.795 1.913; H -1.741 -2.435 -0.113; H -0.279 -3.018 -0.301; H -2.528 0.778 -1.547; H -2.576 -0.758 -1.214; H 0.376 -1.661 -2.561; H 1.707 -0.826 -2.268; O -4.051 -0.250 1.474; H -3.983 0.717 1.238; H -4.662 -0.306 2.223; O 3.095 -2.888 -0.609; H 3.332 -2.196 -1.263; H 2.618 -2.381 0.088; O 0.116 -2.147 3.277; H -0.298 -3.021 3.221; H -0.560 -1.520 2.934; O -3.762 3.635 3.249; H -3.718 2.835 3.818; H -2.864 4.024 3.379; O -3.492 -2.084 -0.454; H -4.220 -2.570 -0.867; H -3.884 -1.514 0.250; O -3.546 2.324 0.854; H -3.649 2.862 1.681; H -2.579 2.296 0.672; O 3.536 -0.646 -2.282; H 3.712 0.226 -1.848; H 4.061 -0.650 -3.096; O -2.904 1.444 4.788; H -3.064 0.581 4.378; H -2.038 1.744 4.411; O -0.263 -3.092 -3.335; H 0.038 -3.664 -2.590; H -1.231 -3.092 -3.278; O 3.421 0.264 2.438; H 2.656 0.879 2.388; H 3.499 0.029 3.376; O 0.780 -4.212 -1.084; H 0.841 -5.131 -0.785; H 1.687 -3.818 -0.979; O -3.667 2.075 -1.881; H -3.867 2.306 -0.947; H -4.498 1.730 -2.242"}], "run_times": ["a search by a learned potential (OrbMol-v2, with a cheap continuum), with single points by B3LYP-D4 in C-PCM water in PySCF, 2 runs (3 to 31 atoms): 18 to 387 s each on 8 vCPUs (AMD EPYC).", "relaxation of the likeliest forms by B3LYP-D4 in C-PCM water, in PySCF, 2 runs (18 to 28 atoms): 375 to 905 s each on 8 vCPUs (AMD EPYC).", "a search by a learned potential (OrbMol-v2, with a cheap continuum), with single points and forces by B3LYP-D4 in C-PCM water in PySCF (31 atoms): 241 s on 8 vCPUs (Intel Xeon).", "relaxation of the likeliest forms by B3LYP-D4 in C-PCM water, in PySCF (3 atoms): 17 s on 4 vCPUs (AMD EPYC).", "vibrations by B3LYP-D4 in C-PCM water, in PySCF (3 atoms): 5 s on 4 vCPUs (AMD EPYC).", "def2-TZVPD single points in PySCF, in four functionals in SMD water, and in ωB97M-V also in C-PCM and a vacuum, 9 runs (3 to 28 atoms): 11 to 1,297 s each on 4 vCPUs (AMD EPYC, Intel Xeon).", "vibrations by B3LYP-D4 in C-PCM water, in PySCF, 3 runs (18 to 28 atoms): 273 to 705 s each on 16 vCPUs (AMD EPYC).", "a search of outer waters by a learned potential (OrbMol-v2, with a cheap continuum), 9 runs (54 to 73 atoms): 660 to 4,062 s each on 32 vCPUs (AMD EPYC, Intel Xeon).", "relaxation with outer waters by B3LYP-D4 in C-PCM water, in PySCF, 7 runs (54 to 64 atoms): 632 to 1,132 s each on 16 vCPUs (AMD EPYC).", "def2-TZVPD single points in PySCF, in three functionals in SMD water, 7 runs (54 to 64 atoms): 712 to 1,363 s each on 32 vCPUs (AMD EPYC, Intel Xeon).", "vibrations with outer waters by B3LYP-D4 in C-PCM water, in PySCF, 17 runs (54 to 70 atoms): 1,854 to 4,448 s each on 32 vCPUs (AMD EPYC, Intel Xeon).", "a search by a learned potential (OrbMol-v2, with a cheap continuum), with single points by B3LYP-D4 in C-PCM water in PySCF (18 atoms): 146 s on 16 vCPUs (Intel Xeon).", "a search by a learned potential (OrbMol-v2, with a cheap continuum), with single points and forces by B3LYP-D4 in C-PCM water in PySCF (43 atoms): 2,053 s on 16 vCPUs (AMD EPYC).", "relaxation of the likeliest forms by B3LYP-D4 in C-PCM water, in PySCF (43 atoms): 3,673 s on 16 vCPUs (AMD EPYC).", "def2-TZVPD single points in PySCF, in four functionals in SMD water, and in ωB97M-V also in C-PCM and a vacuum, 3 runs (34 to 40 atoms): 799 to 1,316 s each on 16 vCPUs (AMD EPYC).", "def2-TZVPD single points in PySCF, in four functionals in SMD water, and in ωB97M-V also in C-PCM and a vacuum (31 atoms): 1,255 s on 8 vCPUs (AMD EPYC).", "vibrations by B3LYP-D4 in C-PCM water, in PySCF, 3 runs (31 to 37 atoms): 1,366 to 3,102 s each on 32 vCPUs (AMD EPYC, Intel Xeon).", "relaxation with outer waters by B3LYP-D4 in C-PCM water, in PySCF, 2 runs (70 to 73 atoms): 1,226 to 1,819 s each on 32 vCPUs (AMD EPYC, Intel Xeon).", "def2-TZVPD single points in PySCF, in three functionals in SMD water, 2 runs (70 to 73 atoms): 1,440 to 1,521 s each on 60 vCPUs (AMD EPYC)."]}